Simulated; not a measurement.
{"film": "amorphous Ga–Zn oxide (Ga:Zn = 1:2)", "defect": "an oxygen vacancy", "method": "Plane-wave PAW DFT in VASP 6.6.1, with the potentials In_d, Ga_d_GW, Zn, O and H, at 450 eV, in a periodic amorphous cell of about 72 metal atoms, made self-consistent at the one k-point (¼, ¼, ¼). Each run begins with a rough one in PBEsol, which in a charged cell gives a BRMIX warning, as it starts from neutral atoms. Every run is a single point at a structure that r²SCAN relaxed in our DFT code, in a cell that a learned potential had quenched. A defect's structure is a minimum from a search about one site. It needn't be the lowest there, nor its charge the stable one. The cell has one defect for about 100 O, and a uniform background cancels any charge. Its O are matched to the perfect film's by the least movement, which also names any vacant site, and a distance from the defect is from the nearest of that site and its H. The O K edge is the absorption of X-rays by one O's 1s electron, in the dipole approximation, as the mean of three polarisations. The cell is made self-consistent, without spin, with a whole 1s electron or half of one taken from that O and from the cell, in the meta-GGA r²SCAN or LAK. With that density held, the empty levels are found at four special k-points. A line's energy is its level, plus the cost in total energy of the whole hole in the same functional, plus one constant for each method, which puts crystalline ZnO's highest peak at 537.6 eV, the median of seven published spectra, which span 1.1 eV. Lines are Gaussians, 1 eV wide at half height, and there are no vibrations or excitations of a second electron. Everything is for 528 to 548 eV. The edge is where the cross-section first reaches 0.25 Mb, the mean energy is weighted by it, and a peak is a maximum that stands out by 3% of the highest. An initial-state shift is the depth of r²SCAN's 1s level with no hole, less the mean in the perfect cell. For that, the levels of the half of the atoms that lie furthest from the defect are aligned with the perfect cell's. The O is the hydroxyl's, or at a vacancy the one within 4 Å whose level the vacancy changes most, up or down. It's compared with the O at the same site of the perfect film. A film's spectrum would be the mean over all its O. In, Ga and Zn count as bonded to O within 2.65, 2.35 and 2.5 Å, and to H within 2.45, 2.2 and 2.25, and H to O within 1.3.", "film's_making": "The film is modelled by 7 cubic, periodic and stoichiometric cells of 156 atoms, with no surface and no hydrogen of their own. A learned potential cooled each from a melt, at 30 K/ps from 1,900 to 700 K, at no pressure. Most compositions were cooled more slowly, but those like this one then tend to crystallise. 1 more of this film's cells was dropped for beginning to crystallise. r²SCAN relaxed the cells to zero pressure, though a cube keeps a shear stress of about 1 GPa, and aged them: it put a vacancy (neutral, and +2) or a proton at each O, or a hydride beside each metal atom, relaxed, undid that and relaxed again, and kept any form that was over 0.04 eV lower with no O–O or metal–metal bond. A wider search can still find lower ones. A sputtered or ALD film isn't made so, and its structure may differ.", "known_errors": "At three sites in r²SCAN with a whole hole, a 3×3×3 mesh in place of the four k-points changed the cross-section by 1% on average, and moved the edge and peaks by at most 0.1 eV, though a faint peak can come or go. No larger cell was tried, and no second code has repeated a spectrum.", "lab_check": "Six measured peaks of crystalline β-Ga₂O₃, In₂O₃ and Mg(OH)₂ were compared with our nearest ones. On the scale that we had fixed beforehand, from the highest peaks of ZnO and MgO, r²SCAN's with a whole hole were 1.0 eV off on average, or 30% of the peaks' spacing, which misses our bar of 15%. That matched different peaks of MgO, so after seeing the spectra we set the scale here on ZnO alone. On it the miss is 0.5 eV (15%) with a whole hole in either functional, which is no fresh test. Half a hole does as well on the oxides, but gives no separate first peak in the hydroxide. The heights weren't checked, and we found no measured spectrum of a film like these or of a defect.", "series": "O K edges: oxygen vacancies in amorphous Ga–Zn oxide (Ga:Zn = 1:2)", "cell": {"name": "cell 3, site 113", "atoms_with_no_defect": "Ga24 Zn48 O84", "side_Å": 12.61, "film's_density_g/cm³": 5.14}, "charge": "0", "metals_about_the_vacant_site_in_the_perfect_film": "GaZn3", "atoms_within_4_Å_of_the_defect_or_described_below,_by_their_numbers_in_this_cell,_xyz_in_Å": "the vacant site: 0.00 0.00 0.00; Zn 54: 0.11 0.16 1.68; Zn 36: -1.10 -1.42 0.34; Zn 30: 1.42 -1.20 0.02; O 102: -1.42 1.39 1.94; O 108: -2.00 -1.59 -1.36; O 138: 1.33 -1.96 -1.77; O 134: 1.20 2.18 1.61; O 91: 1.01 1.55 -2.34; Ga 0: -0.55 2.33 -1.80; O 118: 3.06 -0.17 -0.12; Zn 63: 2.66 1.10 -1.42; Ga 19: -0.51 2.89 1.51; O 129: -2.10 1.38 -2.17; O 125: -2.80 -1.14 1.42; O 82: -0.67 3.29 -0.26; O 145: 0.37 -0.48 3.45; Ga 12: -2.13 -0.42 -2.77; O 83: 2.06 -2.47 1.45; Zn 60: -0.27 -2.40 -2.59; Ga 22: -3.05 0.57 2.03; O 139: -1.41 -3.38 0.95; Zn 25: 0.44 -3.51 1.59; O 106: -0.64 -0.72 -3.82", "about_this_form": ["The film doesn't go back once this defect is undone, so its changes include a lasting rearrangement."], "O": "atom 83", "is": "the most changed O within 4 Å", "neighbours_(and_how_many_O_each_metal_has)": "Zn at 1.92 Å (4 O), Zn at 1.93 Å (4 O), Zn at 2.02 Å (3 O), Zn at 2.06 Å (5 O)", "from_the_defect_Å": 3.53, "in_the_perfect_film": "Zn at 1.94 Å (4 O), Zn at 1.95 Å (4 O), Zn at 1.96 Å (4 O), Zn at 2.10 Å (5 O)", "moved_from_there_Å": 0.23, "initial-state_shift_in_r²SCAN_eV": -0.46, "of_which_the_change_from_the_perfect_film_eV": -0.47, "absorption_in_the_perfect_film": {"cross-section_in_Mb_at_every_0.5_eV_from_528_eV": {"r²SCAN, whole hole": "0.00 0.00 0.00 0.00 0.00 0.01 0.03 0.10 0.23 0.43 0.59 0.68 0.75 0.82 0.89 1.00 1.13 1.15 1.15 1.01 0.84 0.77 0.62 0.45 0.36 0.36 0.36 0.33 0.33 0.35 0.35 0.36 0.39 0.39 0.39 0.42 0.44 0.41 0.36 0.32 0.31", "r²SCAN, half a hole": "0.00 0.00 0.00 0.00 0.00 0.02 0.07 0.15 0.29 0.42 0.53 0.62 0.68 0.71 0.77 0.98 1.13 1.28 1.42 1.30 1.22 1.12 0.85 0.61 0.52 0.51 0.46 0.41 0.43 0.43 0.44 0.46 0.45 0.46 0.49 0.51 0.50 0.45 0.39 0.36 0.35", "LAK, whole hole": "0.00 0.00 0.00 0.00 0.00 0.01 0.05 0.13 0.26 0.45 0.59 0.67 0.74 0.81 0.89 1.01 1.09 1.10 1.12 0.95 0.79 0.72 0.57 0.42 0.35 0.35 0.34 0.31 0.31 0.33 0.33 0.36 0.39 0.39 0.39 0.41 0.42 0.39 0.35 0.32 0.29"}, "peaks_in_eV_(and_Mb)": {"r²SCAN, whole hole": "536.8 (1.15), 546.0 (0.44)", "r²SCAN, half a hole": "537.0 (1.42), 545.6 (0.51)", "LAK, whole hole": "536.8 (1.13), 545.9 (0.42)"}, "edge_eV": {"r²SCAN, whole hole": 532.05, "r²SCAN, half a hole": 531.87, "LAK, whole hole": 531.96}, "mean_energy_eV": {"r²SCAN, whole hole": 538.57, "r²SCAN, half a hole": 538.83, "LAK, whole hole": 538.5}}, "absorption_with_the_defect": {"cross-section_in_Mb_at_every_0.5_eV_from_528_eV": {"r²SCAN, whole hole": "0.00 0.00 0.00 0.00 0.00 0.02 0.07 0.16 0.29 0.40 0.47 0.60 0.70 0.76 0.85 0.92 0.93 1.02 1.15 1.16 1.03 0.81 0.63 0.54 0.51 0.44 0.34 0.30 0.32 0.36 0.35 0.33 0.36 0.43 0.44 0.44 0.44 0.41 0.35 0.32 0.31", "r²SCAN, half a hole": "0.00 0.00 0.00 0.00 0.02 0.06 0.12 0.21 0.31 0.40 0.50 0.59 0.63 0.67 0.79 0.89 0.94 1.06 1.29 1.42 1.30 1.09 0.88 0.80 0.74 0.57 0.43 0.41 0.44 0.44 0.40 0.41 0.49 0.51 0.52 0.53 0.50 0.44 0.39 0.37 0.36", "LAK, whole hole": "0.00 0.00 0.00 0.00 0.01 0.03 0.09 0.19 0.32 0.38 0.47 0.60 0.68 0.75 0.82 0.88 0.93 1.07 1.15 1.09 0.91 0.72 0.59 0.53 0.49 0.42 0.32 0.29 0.31 0.34 0.34 0.33 0.36 0.42 0.42 0.43 0.43 0.39 0.33 0.30 0.30"}, "peaks_in_eV_(and_Mb)": {"r²SCAN, whole hole": "537.3 (1.17), 545.8 (0.45)", "r²SCAN, half a hole": "537.4 (1.42), 545.4 (0.53)", "LAK, whole hole": "537.0 (1.15), 545.7 (0.44)"}, "edge_eV": {"r²SCAN, whole hole": 531.85, "r²SCAN, half a hole": 531.71, "LAK, whole hole": 531.72}, "mean_energy_eV": {"r²SCAN, whole hole": 538.67, "r²SCAN, half a hole": 538.91, "LAK, whole hole": 538.6}}, "change_from_the_perfect_film_eV": {"edge": {"r²SCAN, whole hole": -0.19, "r²SCAN, half a hole": -0.16, "LAK, whole hole": -0.24}, "mean energy": {"r²SCAN, whole hole": 0.11, "r²SCAN, half a hole": 0.08, "LAK, whole hole": 0.1}}, "run_times": ["r²SCAN ground state, with core levels and field gradients, in VASP, 2 runs (155 to 156 atoms): 359 to 485 s each on 16 vCPUs (AMD EPYC, Intel Xeon).", "r²SCAN single point with a core hole, and its absorption at that density, in VASP, 2 runs (155 to 156 atoms): 2,031 to 2,535 s each on 16 vCPUs (AMD EPYC).", "r²SCAN single point with half a core hole, and its absorption at that density, in VASP, 2 runs (155 to 156 atoms): 1,262 to 1,814 s each on 16 vCPUs (AMD EPYC, Intel Xeon).", "LAK single point with a core hole, and its absorption at that density, in VASP, 2 runs (155 to 156 atoms): 1,550 to 2,639 s each on 16 vCPUs (AMD EPYC, Intel Xeon).", "LAK ground state, with core levels and field gradients, in VASP, 2 runs (155 to 156 atoms): 403 to 611 s each on 16 vCPUs (Intel Xeon)."]}